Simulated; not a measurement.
{"formula": "Sr2Zr7O16", "space_group": "R-3", "property": "point defect", "of": {"defect": "Al on Zr's site", "site": ["Zr", "18f", 0.0015, 0.3715, 0.885]}, "method": {"name": "HSE06 supercell at one k-point, with the atoms held where r²SCAN left them after a search in PBEsol, and corrected for its size", "program": "VASP 6.6.1, with our DFT code for the band gap and the permittivities, and pydefect 0.10.1 for the correction"}, "notes": ["Only the nearest neighbours are listed, so longer bonds may be left out.", "The remaining notes are on the crystal's structure and ground state.", "The gap in r²SCAN is typically 20 to 30% too narrow, by our tests."], "caution": "Some of these results are doubtful; see the notes after them.", "values": {"host_band_gap_eV": 5.67, "stable_charges": null, "transition_levels": [{"charges": "+2/-1", "above_valence_band_eV": null, "below_conduction_band_eV": null}]}, "structure": {"cell": {"a": 6.417, "c": 26.833}, "sites": [["Sr", "6c", 0, 0, 0.3335], ["Zr", "3a", 0, 0, 0], ["Zr", "18f", 0.0015, 0.3715, 0.885], ["O", "6c", 0, 0, 0.2367], ["O", "6c", 0, 0, 0.4283], ["O", "18f", 0.0057, 0.2802, 0.9577], ["O", "18f", 0.0135, 0.2898, 0.1367]], "relaxed_in": "r²SCAN", "starting_structure": "a calculated one from the Materials Project"}, "ground_state": {"method": "r²SCAN", "program": "our DFT code", "energy_above_hull_meV_per_atom": 0, "magnetic_order": "none"}, "notes_on_the_results": {"notes": ["Charges from +3 to −1 were calculated, in a supercell of 75 atoms whose images lie 9.7 Å apart. There, at one mean-value k-point, away from Γ, VASP relaxed 18 defect structures with PBEsol, and then, with r²SCAN, the best at each charge that the defect held. A relaxation stops, often at its first step in the second functional, once it is predicted to gain under 4 meV more in the first or 8 meV in the second, and that gain is counted. One that runs out of steps may have up to 50 meV left. The size correction (after Kumagai and Oba) uses a static permittivity of 20 to 22 by axis. Of two sites it is on the one that is lowest at a charge of −1, by 0.55 eV in PBEsol. Its other charges were started only there, and on another site its levels may differ.", "VASP then ran HSE06 on four of the defect's structures and on the perfect cell, with the atoms held. Those are the states that were stable in r²SCAN or might become so, and the hybrid hasn't tested any other charge. The valence-band top is the perfect cell's highest level, moved by r²SCAN's step from its k-point to the true top, and the gap of 5.7 eV is HSE06's by our DFT code.", "The study in r²SCAN has these doubts. The closed shell at a charge of +1 came out unstable beside a stable open one, from whose structure it wasn't started. So a lower form or spin of it may have been missed, and its energy and levels aren't settled. The hybrid ran only on its structures, so a level beside a charge of +1 isn't settled here either.", "As the Fermi level rises through the gap, the defect's charge seems to go from +2 to −1. (+2/−1) isn't settled, and came out 1.04 eV above the valence-band top and 4.63 eV below the conduction-band bottom. It takes more than one electron at once (negative U), and there the charge +1 lies 0.31 eV higher and 0 lies 0.20 eV higher.", "Counting from the valence-band top, the study from r²SCAN's energies, in the same gap, has (+2/−1) at 0.98 eV. Not all of that study's levels are settled.", "At a charge of −1, it has 6 O at 1.88 to 2.06 Å, where Zr had 7 O at 2.04 to 2.30 Å (of which 1 O is now 3.14 Å away), and lies 0.3 Å off the site. At a charge of +2, with one unpaired electron and 72% of the atoms' spin on one O, it has 6 O at 1.78 to 2.36 Å, where Zr had 7 O at 2.04 to 2.30 Å (of which 1 O is now 2.80 Å away), and lies 0.5 Å off the site, and one O atom has moved 1.0 Å towards the defect's site, and two O have formed a bond of 1.50 Å.", "At a charge of +1, HSE06 leaves a force of 1.0 eV/Å, net of any in the perfect cell, on an atom of a localised state that misses being stable by 0.31 eV, so that state might gain up to some tenths of an eV by relaxing.", "HSE06 often makes so wide a gap too narrow, by a few tenths of an eV or, in the widest, by over 2 eV, so levels may lie further from one edge or both than is given, and one just inside the true gap may be missed."], "on_the_method": {"known_error": "Only two deep acceptors' levels were checked, which were 0.06 and 0.13 eV deeper than measured."}}, "run_times": {"this_property": ["Our DFT code, r²SCAN single point (25 atoms, 32 k-points): 5 s on 4 vCPUs (AMD EPYC 9R45).", "Our DFT code, HSE06 single point with band energies (25 atoms, 25 k-points, bands at 3 k-points): 96 s on 16 vCPUs (AMD EPYC).", "Our DFT code, r²SCAN single point with band energies (25 atoms, 81 k-points, bands at 4 k-points): 15 s on 4 vCPUs (Intel Xeon 6975P-C).", "Our DFT code, r²SCAN DFPT Γ-point phonons, permittivity and Born charges with their ground state (25 atoms, 32 k-points, further k-points of its own for the field's response): 51 s on 16 vCPUs (AMD EPYC).", "pydefect, finite-size charge corrections, 22 runs: 2 to 4 s each on 4 vCPUs, summing to 54 s.", "Its runs, timed or not, include those on the perfect crystal, and the semilocal search for the defect's structures."]}}